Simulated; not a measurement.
{"formula": "Ca2Pt4CuAl3", "space_group": "P-4m2", "property": "electric field gradients and quadrupole couplings", "method": {"name": "r²SCAN", "program": "dft", "known_error": "These runs use's own PAW data, which differ from the ground state's."}, "notes": ["The gradients are for atoms at rest. Vzz is the tensor's principal value of largest size. A coupling is the size of eQVzz/h, for the isotope's tabulated quadrupole moment Q (Stone, IAEA, INDC(NDS)-0833, 2021). A site's number counts its element's sites in the structure's order.", "Spin–orbit coupling is left out, which can move the gradients at and beside Pt. In our tests it moved some heavy elements' by next to nothing, and Bi's in Bi₂Se₃ by over half.", "At Ca, Cu, Al1 and Al2, a coarser mesh of k-points may change the gradient by up to a quarter, or by 0.04 × 10²¹ V/m² where it is small."], "structure": {"cell": {"a": 4.119, "c": 10.706}, "sites": [["Ca", "2g", 0, 0.5, 0.2592], ["Pt", "1a", 0, 0, 0], ["Pt", "1b", 0.5, 0.5, 0], ["Pt", "2g", 0, 0.5, 0.6398], ["Cu", "1c", 0.5, 0.5, 0.5], ["Al", "1d", 0, 0, 0.5], ["Al", "2g", 0, 0.5, 0.8688]], "relaxed_in": "r²SCAN", "starting_structure": "a calculated one from the Alexandria database"}, "values": {"sites": {"Ca": {"Vzz_1e21_V_per_m2": 1.71, "asymmetry": 0.33, "isotope": "43Ca", "quadrupole_coupling_size_MHz": 1.69, "highest_NQR_line_MHz": 0.357}, "Pt1": {"Vzz_1e21_V_per_m2": 11.6, "asymmetry": 0.0, "Vzz_axis": "along c"}, "Pt2": {"Vzz_1e21_V_per_m2": 11.4, "asymmetry": 0.0, "Vzz_axis": "along c"}, "Pt3": {"Vzz_1e21_V_per_m2": -14.6, "asymmetry": 0.01, "Vzz_axis": "along c (towards a neighbouring Al)"}, "Cu": {"Vzz_1e21_V_per_m2": -0.18, "asymmetry": 0.0, "isotope": "63Cu", "quadrupole_coupling_size_MHz": 0.933, "highest_NQR_line_MHz": 0.467}, "Al1": {"Vzz_1e21_V_per_m2": -0.68, "asymmetry": 0.0, "isotope": "27Al", "quadrupole_coupling_size_MHz": 2.4, "highest_NQR_line_MHz": 0.721}, "Al2": {"Vzz_1e21_V_per_m2": -2.29, "asymmetry": 0.05, "isotope": "27Al", "quadrupole_coupling_size_MHz": 8.11, "highest_NQR_line_MHz": 2.43}}}, "ground_state": {"method": "r²SCAN", "program": "dft", "energy_above_hull_meV_per_atom": 35, "magnetic_order": "none"}, "notes_on_the_results": {"notes": ["By Löwdin's projections in the DFT code, Pt1's d orbitals hold 9.05 electrons, and dxy + dx²−y² − (dxz + dyz)/2 − dz² is −0.10, with z along the axis of Vzz; Pt2's d orbitals hold 9.05 electrons, and dxy + dx²−y² − (dxz + dyz)/2 − dz² is −0.10, with z along the axis of Vzz; Pt3's d orbitals hold 9.16 electrons, and dxy + dx²−y² − (dxz + dyz)/2 − dz² is +0.08, with z along the axis of Vzz. These counts move charge from anions to cations, so they compare only between sites with like neighbours, and to about 0.03 electron. A positive imbalance makes Vzz more positive, but uneven p orbitals, which aren't counted, often outweigh it.", "The gradient at Pt1, Pt2 and Pt3 is what is left of large parts that cancel.", "We haven't compared a gradient at Pt1, Pt2 and Pt3 with measurement, so the known error doesn't cover it."]}, "run_times": {"this_property": ["r²SCAN single point with electric field gradients (10 atoms, 2,250 k-points): 1.8 min on 4 vCPUs (Intel Xeon).", "r²SCAN single point with electric field gradients on a coarser k-mesh as a check (10 atoms, 968 k-points): 1.9 min on 4 vCPUs (Intel Xeon).", "r²SCAN single point (10 atoms, 486 k-points): 30 s on 4 vCPUs (AMD EPYC).", "Together these used 17 vCPU-minutes."]}}